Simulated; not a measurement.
{"formula": "RbSr2Cr2F11", "space_group": "I4/mmm", "property": "effective masses", "method": {"name": "r²SCAN+U without spin–orbit coupling or phonons, as the bare bands' conductivity masses, averaged over each edge's carriers at 300 K", "program": "The DFT code and BoltzTraP2 26.3.1"}, "notes": ["A carrier's mass is the harmonic mean over directions.", "The distance to the next band is the least at one k-point, among the states within 0.1 eV of the edge.", "The moments are held in their order, which a real crystal may have lost at 300 K. Another order, even of nearly the same energy, can halve or double a heavy mass.", "Values are capped at 50 mₑ. A heavier mass is only rough, and the interpolation's noise can make it far too light.", "These masses can depend strongly on the U, and with the same U two codes differed by a quarter in one of our tests. Real carriers in such a crystal may hop as small polarons, which are left out.", "Coordinates of k are in the reciprocal axes of the conventional cell.", "The remaining notes are on the crystal's structure and ground state.", "In our tests on five chlorides and bromides, the gap in r²SCAN with a U was up to 1.5 eV too narrow. We have tested no fluoride, whose gap may be several eV too narrow.", "r²SCAN+U can choose the wrong magnetic order, or give one to a crystal that really has none."], "caution": "Some of these results are doubtful; see the notes after them.", "values": {"electron_mass_mₑ": 4.8, "electron_masses_by_direction_mₑ": {"in the ab plane": 7.4, "along c": 2.8}, "electron_density_of_states_mass_mₑ": 4.1, "effective_density_of_conduction_states_at_300_K_per_cm3": 2.1e+20, "conduction_bottom_at": "zone-boundary point k = (0, 0, 1)", "distance_to_the_next_conduction_band_of_its_spin_eV": 0.18, "hole_mass_mₑ": 26, "hole_masses_by_direction_mₑ": {"in the ab plane": 18, "along c": "over 50"}, "hole_density_of_states_mass_mₑ": 17, "effective_density_of_valence_states_at_300_K_per_cm3": 1.8e+21, "valence_top_at": "zone-boundary point k = (0.5, 0.5, 0)", "distance_to_the_next_valence_band_of_its_spin_eV": 0.0}, "structure": {"cell": {"a": 5.726, "c": 14.971}, "sites": [["Rb", "2a", 0, 0, 0], ["Sr", "4d", 0, 0.5, 0.25], ["Cr", "4e", 0, 0, 0.3727], ["F", "2b", 0, 0, 0.5], ["F", "4e", 0, 0, 0.2472], ["F", "16m", 0.2343, 0.2343, 0.3624]], "relaxed_in": "r²SCAN+U (U = 1 eV on Cr)", "starting_structure": "a calculated one, made by putting other elements into a structure from the Materials Project or the Crystallography Open Database and relaxing it with the learned potential PET-OMat"}, "ground_state": {"method": "r²SCAN+U", "program": "dft", "energy_above_hull_meV_per_atom": 4, "magnetic_order": "antiferromagnetic"}, "notes_on_the_results": {"notes": ["Holes, whose edge lies at the zone-boundary point k = (0.5, 0.5, 0): 18.5 mₑ in the ab plane and 180 along c, with a harmonic mean of 26.4. Their density-of-states mass, with all bands and valleys, is 17.4 mₑ. At the edge's own wavevector, the next band of its spin lies 0.07 eV lower. Among the states within 0.1 eV of the edge, that vertical distance falls to zero."], "on_the_method": {"known_error": "We have no test on magnets or on bands as narrow as its electrons' and holes', whose masses depend strongly on the functional and the U, and whose real carriers often hop as small polarons."}}, "run_times": {"this_property": ["r²SCAN+U single point with band energies, 5 runs (16 atoms, 147 k-points, spin-polarised): from 19 s (bands at 106 k-points) to 84 s (bands at 320 k-points) on 16 vCPUs, summing to 3.4 min.", "r²SCAN+U single point with band energies (16 atoms, 147 k-points, bands at 1 k-point, spin-polarised): 57 s on 4 vCPUs (Intel Xeon).", "BoltzTraP2, band interpolation and Boltzmann transport (16 atoms, 10 bands, 101 irreducible k-points): 6 s on 4 vCPUs (Intel Xeon).", "Together these used 58 vCPU-minutes."]}}